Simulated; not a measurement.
{"reaction": "ZrEt(NMe2)3 → Zr(NMe2)3 + Et", "what": "Loss of Et from tris(dimethylamido)(ethyl)zirconium as a radical, in the gas", "ligands": {"Et": "ethyl", "NMe2": "dimethylamido"}, "about": "Each species is calculated as one uncharged molecule in vacuum, in its lowest form found, whatever its form in a real solid, liquid or vapour. Molecules are chosen to fill series, and some have never been made.", "series": ["Loss of Et from MEt(NMe2)3 as a radical, in the gas", "Loss of X from Zr(NMe2)3X as a radical, in the gas", "Loss of Et from ZrEtZ3 as a radical, in the gas"], "method": {"program": "The DFT code, in Gaussian basis sets, with all electrons and scalar relativity (X2C).", "structures": "Shapes, conformers and spins were searched with the learned potential OrbMol-v2. The lowest few of each spin were then relaxed in PBE0-D3(BJ), which also gave the harmonic vibrations. That used x2c-TZVPPall on C and H, and the energies' basis on other atoms.", "energies": "Single points on those structures, each with a search for lower electronic states, in x2c-TZVPPall (quadruple zeta from K on) with added diffuse functions, and with no counterpoise correction. Open shells are unrestricted, and so is a singlet where that lowers it. Each species has the spin that is lowest in ωB97M-V, which is the main method. ωB97M(2) is a double hybrid. Its second-order term can fail badly for a partly filled d shell, above all in the first row.", "CCSD(T)": "On restricted Hartree–Fock orbitals, in x2c-TZVPPall, plus MP2's change on going to x2c-QZVPPall with added diffuse functions. Hf to Hg instead have cc-pwCVTZ-PP and cc-pwCVQZ-PP, with core potentials. The valence is correlated, with any shells just under it, and the rest is frozen. It isn't extrapolated to a complete basis.", "thermal_terms": "An ideal gas at 1 bar, of rigid rotors with PBE0-D3(BJ)'s unscaled harmonic vibrations. The entropy of modes under about 100 cm⁻¹ is damped by Grimme's formula. Only one conformer counts, so entropies and free energies of floppy molecules are rough. All the methods share these terms, and the spin–orbit shift.", "charges_and_bond_orders": "Intrinsic charges and spin populations come from the DFT code's own form of intrinsic atomic orbitals, and bond orders are Wiberg–Mayer indices in similar orbitals.", "spin_orbit_coupling": "Its shift is that of self-consistent two-component PBE0, in a triple-zeta basis with spin–orbit core potentials on heavy atoms. A light degenerate radical has its first-order lowering instead, and a free F, Cl or Br atom has its hydride's shift plus that lowering (an atom's from the DFT code's built-in PBE atom)."}, "check_against_measurements": "This reaction counts as unchecked, as the check had too few cases like it. On 30 measured transition metals' bond enthalpies (nearly all to F, Cl or methyl, and none of them to Zr or Hf), ωB97M-V is off by a mean of 18 kJ/mol (4.8%), and passes the marks that were set beforehand.", "check_of_the_search": "Of 139 random reactions that were searched again, with 2.5 times the effort and other random starts, 0 of 263 species and 2 of 32 saddles came out over 4 kJ/mol lower. The largest fall in a barrier was 41 kJ/mol (13%). The reaction enthalpies moved by a mean of 0.1 kJ/mol (0.04%). That leaves out 1 whose repeat hadn't ended.", "products_less_reactants": {"enthalpy_at_298_K_kJ_per_mol": {"ωB97M-V": 288.3, "PBE0-D3(BJ)": 271.4, "r²SCAN-D4": 257.2, "ωB97M(2)": 286.6, "CCSD(T)": 284.7}, "agreement": "The 5 values agree on its sign. They span 31 kJ/mol, or 11% of ωB97M-V's.", "its_parts_kJ_per_mol": {"ωB97M-V electronic energy": 296.8, "spin–orbit shift": 0.0, "PBE0-D3(BJ) zero-point energy": -10.9, "heating to 298 K": 2.4}, "PBE0-D3(BJ)_entropy_at_298_K_J_per_mol_K": 179, "ωB97M-V_Gibbs_energy_at_1_bar_kJ_per_mol": {"298 K": 235, "500 K": 198, "700 K": 161}, "D3(BJ)_dispersion's_part_of_PBE0's_value_kJ_per_mol": 18.3}, "the_broken_bond_in_PBE0-D3(BJ)": {"ligand": "Et", "distances_Å": {"Zr–C": 2.265}, "bond_order": 0.78, "relaxed_force_constant_N_per_m": 161, "ligand's_intrinsic_charge_e": -0.43, "ligand's_Bader_charge_e": -0.58, "electronic_energy_to_part_the_unrelaxed_fragments_kJ_per_mol": 329, "their_relaxation_afterwards_kJ_per_mol": {"the rest": -10, "the ligand": -39}}, "ceilings_on_the_rate": {"method": "A rough ceiling, as no path was searched: the equilibrium constant, times the rate at which the two products would rejoin if every collision of hard spheres 5 Å across did so, and at most kT/h. A barrier to rejoining, a change of spin or the need to line up makes the real rate lower, perhaps by powers of ten. It's the forward rate alone, in the high-pressure limit, so a small molecule at a reactor's pressure can be far slower, and a surface far faster. The rates aren't checked against measurements, and an error of 10 kJ/mol changes one 8-fold at 300 °C. The methods share their entropies, whose error can be tenfold too, and isn't in the spread.", "200 °C": {"log10_of_the_rate_per_s": {"ωB97M-V": -12.5, "PBE0-D3(BJ)": -10.6, "r²SCAN-D4": -9.1, "ωB97M(2)": -12.3, "CCSD(T)": -12.1}, "spread_across_methods_in_powers_of_ten": 3.4, "in_ωB97M-V": {"set_by": "the products' parting", "ΔH_kJ_per_mol": 287, "log10_of_the_prefactor_of_exp(−ΔH/RT)_per_s": 19.2}}, "300 °C": {"log10_of_the_rate_per_s": {"ωB97M-V": -6.9, "PBE0-D3(BJ)": -5.4, "r²SCAN-D4": -4.1, "ωB97M(2)": -6.8, "CCSD(T)": -6.6}, "spread_across_methods_in_powers_of_ten": 2.8, "in_ωB97M-V": {"set_by": "the products' parting", "ΔH_kJ_per_mol": 286, "log10_of_the_prefactor_of_exp(−ΔH/RT)_per_s": 19.1}}, "400 °C": {"log10_of_the_rate_per_s": {"ωB97M-V": -3.1, "PBE0-D3(BJ)": -1.8, "r²SCAN-D4": -0.6, "ωB97M(2)": -2.9, "CCSD(T)": -2.8}, "spread_across_methods_in_powers_of_ten": 2.4, "in_ωB97M-V": {"set_by": "the products' parting", "ΔH_kJ_per_mol": 285, "log10_of_the_prefactor_of_exp(−ΔH/RT)_per_s": 19.0}}}, "species": [{"species": "ZrEt(NMe2)3", "name": "tris(dimethylamido)(ethyl)zirconium", "formula": "C8H23N3Zr", "spin": "singlet", "starts_relaxed": {"by the learned potential": 32, "by DFT, until clearly higher": 1}, "in_PBE0-D3(BJ)": {"bonds_to_the_centre": [{"ligand": "Et", "count": 1, "distances_Å": {"Zr–C": 2.265}, "bond_order": 0.78, "relaxed_force_constant_N_per_m": 161, "ligand's_intrinsic_charge_e": -0.43}, {"ligand": "NMe2", "count": 3, "distances_Å": {"Zr–N": 2.036}, "bond_order": 1.0, "relaxed_force_constant_N_per_m": 287, "ligand's_intrinsic_charge_e": -0.31}], "angles_degrees": {"C–Zr–N": [105, 107], "N–Zr–N": [113]}, "centre's_charge_e": {"intrinsic": 1.35, "Bader": 2.32}, "dipole_moment_D": 1.46, "highest_filled_level_eV": -5.84, "orbital_gap_eV": 5.52, "zero_point_energy_kJ_per_mol": 806.1, "entropy_at_298_K_J_per_mol_K": 603, "strongest_harmonic_infrared_bands_[cm⁻¹,km/mol]": [[554, 154], [980, 366], [1292, 165], [2967, 624], [3006, 330]], "atoms_Å": "Zr 0.000 0.000 0.000; C -0.474 3.014 1.083; C -0.122 2.253 -0.193; H -1.472 2.751 1.445; H -0.465 4.103 0.954; H 0.226 2.788 1.894; H 0.855 2.589 -0.570; H -0.839 2.503 -0.988; C -0.781 -0.377 -2.796; N 0.314 -0.661 -1.900; C 1.424 -1.292 -2.557; H -1.602 0.125 -2.267; H -0.480 0.290 -3.616; H -1.198 -1.290 -3.245; H 2.232 -1.486 -1.848; H 1.830 -0.668 -3.367; H 1.139 -2.256 -3.005; C 1.707 -0.866 2.566; N 1.582 -0.328 1.240; C 2.838 0.140 0.707; H 0.739 -1.211 2.936; H 2.092 -0.120 3.277; H 2.395 -1.723 2.594; H 3.280 0.934 1.325; H 2.705 0.561 -0.299; H 3.579 -0.668 0.622; C -2.022 -0.185 2.134; N -1.781 -0.613 0.777; C -2.878 -1.364 0.231; H -1.178 0.404 2.516; H -2.158 -1.036 2.817; H -2.913 0.452 2.214; H -3.809 -0.779 0.217; H -3.078 -2.274 0.815; H -2.661 -1.674 -0.793"}}, {"species": "Zr(NMe2)3", "name": "tris(dimethylamido)zirconium", "formula": "C6H18N3Zr", "spin": "doublet", "⟨S²⟩_in_ωB97M-V": 0.752, "starts_relaxed": {"by the learned potential": 32, "by DFT, until clearly higher": 1}, "in_PBE0-D3(BJ)": {"bonds_to_the_centre": [{"ligand": "NMe2", "count": 3, "distances_Å": {"Zr–N": 2.038}, "bond_order": 1.01, "relaxed_force_constant_N_per_m": 280, "ligand's_intrinsic_charge_e": -0.32}], "angles_degrees": {"N–Zr–N": [120]}, "centre's_charge_e": {"intrinsic": 0.97, "Bader": 1.82}, "centre's_intrinsic_spin_population": 1.06, "dipole_moment_D": 0.15, "highest_filled_level_eV": -3.89, "orbital_gap_eV": 3.01, "zero_point_energy_kJ_per_mol": 639.4, "entropy_at_298_K_J_per_mol_K": 526, "strongest_harmonic_infrared_bands_[cm⁻¹,km/mol]": [[549, 135], [982, 383], [1288, 153], [2968, 727], [3006, 228]], "atoms_Å": "Zr 0.000 0.000 0.000; C 1.768 2.464 -0.883; N 0.737 1.900 -0.054; C 0.171 2.877 0.843; H 2.158 1.722 -1.584; H 1.389 3.305 -1.481; H 2.613 2.841 -0.289; H 0.935 3.313 1.503; H -0.584 2.424 1.495; H -0.311 3.705 0.303; C -2.217 -1.719 1.071; N -1.838 -0.353 0.808; C -2.877 0.574 1.168; H -1.401 -2.409 0.830; H -3.095 -2.025 0.484; H -2.457 -1.877 2.132; H -3.108 0.536 2.243; H -2.591 1.600 0.924; H -3.810 0.362 0.627; C 2.380 -1.300 -1.291; N 0.989 -1.499 -0.965; C 0.509 -2.780 -1.409; H 2.557 -1.315 -2.376; H 3.017 -2.074 -0.840; H 2.740 -0.338 -0.911; H -0.555 -2.899 -1.192; H 0.632 -2.901 -2.495; H 1.046 -3.610 -0.926"}}, {"species": "Et", "name": "ethyl radical", "formula": "C2H5", "smiles": "[CH2]C", "spin": "doublet", "⟨S²⟩_in_ωB97M-V": 0.753}], "run_times": ["search over shapes, conformers and spins, with the learned potential OrbMol-v2, 3 runs (7 to 35 atoms): 14 to 337 s each on 4 vCPUs (AMD EPYC, Intel Xeon).", "PBE0-D3(BJ) relaxations and vibrations, in the DFT code, 2 runs (28 to 35 atoms): 230 to 262 s each on 16 vCPUs (AMD EPYC).", "single points in four functionals, with PBE0's charges and bond orders, in the DFT code, 2 runs (28 to 35 atoms): 139 to 202 s each on 16 vCPUs (AMD EPYC).", "PBE0-D3(BJ) relaxations and vibrations, in the DFT code (7 atoms): 20 s on 4 vCPUs (AMD EPYC).", "single points in four functionals, with PBE0's charges and bond orders, in the DFT code (7 atoms): 19 s on 4 vCPUs (AMD EPYC).", "PBE0 single points without and with spin–orbit coupling, in the DFT code (35 atoms): 16 s on 16 vCPUs (AMD EPYC).", "CCSD(T) in a triple-zeta basis, and MP2 in a quadruple-zeta one, in the DFT code, 2 runs (28 to 35 atoms): 70 to 113 s each on one H200.", "PBE0 single points without and with spin–orbit coupling, in the DFT code (28 atoms): 133 s on 8 vCPUs (AMD EPYC).", "PBE0 single points without and with spin–orbit coupling, in the DFT code (7 atoms): 6 s on 4 vCPUs (AMD EPYC).", "CCSD(T) in a triple-zeta basis, and MP2 in a quadruple-zeta one, in the DFT code (7 atoms): 9 s on 4 vCPUs (AMD EPYC).", "PBE0-D3(BJ) single points of the two unrelaxed fragments, in the DFT code (28 atoms): 41 s on 8 vCPUs (AMD EPYC)."]}